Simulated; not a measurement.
{"formula": "YVO4", "space_group": "Cmcm", "property": "point defect", "of": {"defect": "Zr on Y's site"}, "method": {"name": "r²SCAN supercell at one k-point, searched from several starting structures in PBEsol, corrected for its size, and set against HSE06's band edges", "program": "VASP 6.6.1, with our DFT code for the band edges and the permittivity, and pydefect 0.10.1 for the correction"}, "notes": ["Charges from +1 to −1 were calculated, in a supercell of 72 atoms whose images lie 9.7 Å apart. There, at one mean-value k-point, away from Γ, VASP relaxed eleven defect structures with PBEsol, and then, with r²SCAN, the best at each charge that the defect held. A relaxation stops, often at its first step in the second functional, once it is predicted to gain under 4 meV more in the first or 8 meV in the second, and that gain is counted. One that runs out of steps may have up to 50 meV left. The size correction (after Kumagai and Oba) uses a static permittivity of 9.8 to 16.8 by axis.", "Only the nearest neighbours are listed, so longer bonds may be left out. In such a compound of V, HSE06's gap may be too wide as well as too narrow, and the levels' depths err with it. The edges' error also passes into the formation energies of charged states, and of those with a shallow or localised carrier.", "The remaining notes are on the crystal's structure and ground state.", "In our tests on thirteen oxides of pentavalent V, the gap in r²SCAN was from 13% narrower than the measured one to 30% wider, and more often wider."], "caution": "Some of these results are doubtful; see the notes after them.", "structure": {"cell": {"a": 5.781, "b": 8.639, "c": 7.165}, "sites": [["Y", "4a", 0, 0, 0], ["V", "4c", 0, 0.3648, 0.25], ["O", "8f", 0, 0.2555, 0.0582], ["O", "8g", 0.2452, 0.9757, 0.25]], "relaxed_in": "r²SCAN", "starting_structure": "a calculated one from the Open Quantum Materials Database"}, "values": {"host_band_gap_eV": 4.88, "stable_charges": [1, 0], "further_charges_may_be_stable": true, "transition_levels": [{"charges": "+1/0", "above_valence_band_eV": 3.73, "below_conduction_band_eV": 1.15, "kind": "electron localised at the defect"}], "formation_energy_with_fermi_level_at_valence_band_top_eV": {"+1": -2.72, "0": 1.01}, "formation_energy_with_fermi_level_in_mid_gap_eV": -0.28, "growth_for_these_energies": {"favours_the_defect": "most", "chemical_potentials_from_elements_at_0_K_eV": {"Zr": -7.33, "Y": -7.41}, "in_equilibrium_with": ["solid V₉O₁₇", "solid V₆O₁₃ from the Materials Project", "solid ZrO₂ from the Materials Project"]}, "unpaired_electrons": {"+1": 0, "0": 1}, "capture_of_a_carrier": {"charge_before": 0, "captures": "hole", "zero_phonon_line_eV": 3.73, "relaxation_energy_eV": 1.04, "mean_phonon_energy_meV": 91, "huang_rhys_factor": 11.5, "classical_barrier_to_nonradiative_capture_eV": 1.73, "emission_peak_if_radiative_eV": 2.69, "emission_width_at_300_K_eV": 0.75}}, "ground_state": {"method": "r²SCAN", "program": "our DFT code", "energy_above_hull_meV_per_atom": 97, "magnetic_order": "none"}, "notes_on_the_results": {"notes": ["Aligned by the mean electrostatic potential, HSE06's valence-band top lies 0.68 eV below r²SCAN's, and its conduction-band bottom 0.53 eV above r²SCAN's, whose gap is 3.66 eV with the supercell's settings. Unless it is said below, a deep level stays put while those edges move, so its depth changes by that edge's shift.", "At the level (+1/0) the electron is localised on a single V (one with 4 O neighbours). Its energy is taken from the orbital that it fills, in the distorted cell with that orbital empty, since r²SCAN would spread it out, and moves with the conduction-band bottom from r²SCAN to HSE06. It isn't known whether the defect can turn negative, since no starting structure put a second electron into the first one's distortion.", "At a charge of +1, it has 6 O at 2.09 to 2.14 Å, where Y had 6 O at 2.25 to 2.29 Å. At a charge of 0 the defect has the localised electron. 75% of its orbital is on one V. The V's 4 bonds to O, of 1.67 to 1.75 Å, lengthen by between 0.03 and 0.09 Å.", "At a charge of 0 the defect can capture a hole from the valence-band top, which frees 3.73 eV. The atoms then move, by 1.7 amu^½ Å in mass-weighted distance, and give 1.04 eV to phonons, so the emission peaks at 2.69 eV. Of that relaxation, 0.33 eV is the correction for the cell's size, mostly for the ions' polarisation beyond it. The motion and its forces are only those within the cell. By the forces that set off that motion, the phonons' mean energy is 91 meV, and so the Huang–Rhys factor is 12. That makes the band 0.72 eV wide at half its height in the cold, and 0.75 eV at 300 K. The two states' parabolas cross 1.7 eV up, which is the classical barrier to capture without light. Any error in HSE06's gap passes into these energies. Stiff modes rule the phonons' mean energy, so the Huang–Rhys factor is a lower bound. The hole is taken from its band's edge, though by this method it first traps itself in this crystal, by 0.57 eV, which would lower the zero-phonon line by as much. In our tests in GaN, this method's emission peaks were 0.15 to 0.9 eV too low.", "Where Zr has a partly filled d or f shell, its levels are less sure, since r²SCAN misplaces such a shell. At a charge of −1 the extra electrons spread widely from each of the search's usual starting structures that settled in PBEsol, whose conduction band lies too low. So four distorted starting structures were relaxed again at a k-point where that band lies 0.15 eV higher. None gave a settled structure with those electrons localised in the gap. A DX centre isn't ruled out.", "By this method an electron also traps itself in the perfect crystal, by 0.65 eV, so no more than the rest of its depth binds it to the defect.", "O₂ is taken as no richer than at 1000 K and 1 bar, and all else is at 0 K. With the Fermi level less than 2.72 eV above the valence-band top its energy is below zero, so it would form until it had pushed the Fermi level back.", "The remaining notes are on the crystal's structure and ground state.", "The crystal lies 97 meV per atom above another structure of this formula, a measured one (COD 9009764) in space group I4_1/amd."], "on_the_method": {"known_error": "Twenty donors' levels were 0.15 eV from measured ones on average, but the seven deeper than 0.1 eV were 0.4 off and the worst 1.4; formation energies were 0.5 eV off for Schottky and Frenkel pairs, nearly all in halides, and a like calculation of neutral oxygen vacancies was 0.8 eV off."}}, "run_times": {"this_property": ["Our DFT code, r²SCAN single point (12 atoms, 48 k-points): 8 s on 4 vCPUs (Intel Xeon).", "Our DFT code, HSE06 single point with band energies (12 atoms, 32 k-points, bands at 1 k-point): 20 s on 16 vCPUs (AMD EPYC).", "Our DFT code, r²SCAN single point with band energies (12 atoms, 120 k-points, bands at 4 k-points): 14 s on 4 vCPUs (Intel Xeon).", "Our DFT code, r²SCAN DFPT Γ-point phonons, permittivity and Born charges with their ground state (12 atoms, 48 k-points, further k-points of its own for the field's response): 18 s on 16 vCPUs (AMD EPYC).", "pydefect, finite-size charge corrections, 15 runs: 2 to 4 s each on 4 vCPUs, summing to 46 s.", "Its runs, timed or not, include those on the perfect crystal, and any on an element, but not those behind its hull of competing phases."]}}